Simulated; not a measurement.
{"formula": "Mn3SnO8", "space_group": "P2", "property": "altermagnetism and spin splitting", "method": {"name": "r²SCAN+U (U = 1.7 eV on Mn)", "program": "dft", "known_error": "Its classing of a given order agreed with a second analysis for all 137 antiferromagnets in our tests, so it is as sure as the calculated order and structure."}, "notes": ["These values belong to the calculated collinear order, which may well not be the real one, and another order would have others.", "The values leave out spin–orbit coupling.", "The remaining notes are on the crystal's structure and ground state.", "In our tests on oxides, the gap in r²SCAN with a U missed measured ones by 0.5 eV on average, and was about as often too wide as too narrow.", "r²SCAN+U can choose the wrong magnetic order, or give one to a crystal that really has none."], "values": {"is_altermagnet": false, "largest_spin_moment_within_a_sphere_μB": 2.6}, "structure": {"cell": {"a": 4.418, "b": 5.418, "c": 4.922, "beta": 91.23}, "sites": [["Mn", "1a", 0, 0, 0], ["Mn", "1b", 0, 0.7101, 0.5], ["Mn", "1c", 0.5, 0.5132, 0], ["Sn", "1d", 0.5, 0.1996, 0.5], ["O", "2e", 0.2144, 0.9637, 0.6804], ["O", "2e", 0.2388, 0.7527, 0.1767], ["O", "2e", 0.2601, 0.2527, 0.1504], ["O", "2e", 0.2636, 0.487, 0.6776]], "relaxed_in": "r²SCAN+U (U = 1.7 eV on Mn)", "starting_structure": "a calculated one from the Alexandria database"}, "ground_state": {"method": "r²SCAN+U", "program": "dft", "energy_above_hull_meV_per_atom": 59, "magnetic_order": "antiferromagnetic"}, "notes_on_the_results": {"notes": ["In the calculated order, spins are opposed in half of the Mn1–Mn2 pairs at 2.92 Å and in half of the Mn1–Mn3 pairs at 3.44 Å. An element's sites are numbered as they come in the structure. The real crystal's pattern can be another.", "It isn't an altermagnet, since a translation takes one spin's atoms to the other's, which makes the two spins' bands the same at every k-point. None of the orders that were searched is one."]}}